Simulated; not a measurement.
{"formula": "TaCrGa", "space_group": "Imma", "property": "Bader charges", "method": {"name": "r²SCAN, with Bader's analysis of the density", "program": "our DFT code", "known_error": "In our tests on over 100 crystals, our DFT code's and VASP's mean charges of an element differed by 0.01 e in the median, and by about 0.3 e at most, in perchlorates, where our DFT code's match a calculation with all the electrons."}, "notes": ["A Bader charge is not an oxidation state: in a salt it's usually smaller, and in an alloy it also counts how the atoms share the space.", "Our own script averages the atoms' charges, and gives any maximum of the density on a bond between two like atoms of a non-metal or metalloid to those atoms.", "Electrons between the atoms, as in an electride, count as an atom's unless the density has a maximum there.", "The values leave out spin–orbit coupling.", "The remaining notes are on the crystal's structure and ground state.", "r²SCAN puts the magnetic metals Cr, Fe and Co too low in energy beside many of their compounds, so one that has been made can seem unstable, most of all where that element is among its competing phases.", "r²SCAN can give a metal moments that are too large, or that the real one lacks, and can choose the wrong order."], "structure": {"cell": {"a": 4.926, "b": 5.096, "c": 7.099}, "sites": [["Ta", "4e", 0, 0.25, 0.629], ["Cr", "4c", 0.25, 0.25, 0.25], ["Ga", "4a", 0, 0, 0]], "relaxed_in": "r²SCAN", "starting_structure": "a calculated one from the Alexandria database"}, "values": {"mean_charges_e": {"Ta": 0.56, "Cr": 0.08, "Ga": -0.64}, "mean_basin_volumes_Å3": {"Ta": 17.1, "Cr": 12.5, "Ga": 14.9}}, "ground_state": {"method": "r²SCAN", "program": "our DFT code", "energy_above_hull_meV_per_atom": 77, "magnetic_order": "antiferromagnetic"}, "run_times": {"this_property": ["Our DFT code, r²SCAN single point with Bader charges (12 atoms, 490 k-points, spin-polarised): 34 s on 16 vCPUs (AMD EPYC)."]}}